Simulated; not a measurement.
{"series": "Interstitial Be at the dislocations of GaP", "what_changes": "the dislocation", "about": "These values are gathered from the members' own records, and the series may have further members that aren't given here. A pair of members is compared in the methods that have both. The methods disagree on it if two put it in opposite orders, each by more than any stated margin, and it's otherwise too close to tell if one is within that margin. Signs are counted likewise. A percentage is null where the mean size is within the margin. Agreement between methods doesn't show that they're right.", "quantities": [{"quantity": "the binding energy at the best place found, with the Fermi level at mid-gap unless a note says otherwise, in eV (positive for attraction)", "methods_and_checks": ["Plane-wave PAW DFT, on periodic arrays of dislocations 1 to 4 nm apart. r²SCAN relaxed the structures, and the other methods are single points. This kind of calculation missed its small check against measurements. In Si, r²SCAN binds neutral O 44% and neutral B 90% more strongly than measured, and neutral Au 53% more weakly, though measurements average over sites. A weaker check of sites, mostly against images of nitride alloys, passed with 9 of 10: in eight cases in GaN, AlN and diamond (four from one experiment) r²SCAN puts the solute on the observed side of the core, as its size alone would, and in GaN it picks the dislocation that gathers more Al, but not the one that gathers more Mg. Binding energies in other hosts, and the charge levels, are unchecked."], "members": [{"member": "90° Shockley partial (Ga core; double period)", "note": "Its charge is +2 at the core and +2 in the perfect crystal. Its record lists doubts."}, {"member": "90° Shockley partial (P core; double period)", "note": "Its charge is −2 at the core and +2 in the perfect crystal. In r²SCAN the clean cell would itself take up charge at that Fermi level, so the neutral line isn't the true reference there. Its record lists other doubts.", "r²SCAN": 3.21, "HSE06": 2.79, "dielectric-dependent r²SCAN hybrid": 3.18}, {"member": "30° Shockley partial (Ga core)", "note": "Its charge is 0 at the core and +2 in the perfect crystal.", "r²SCAN": 1.33, "HSE06": 1.28, "dielectric-dependent r²SCAN hybrid": 1.22}, {"member": "30° Shockley partial (P core)", "note": "Its charge is 0 at the core and +2 in the perfect crystal.", "r²SCAN": 2.52, "HSE06": 2.27, "dielectric-dependent r²SCAN hybrid": 2.54}, {"member": "perfect 60° dislocation (Ga core)", "note": "Its charge is 0 at the core and +2 in the perfect crystal.", "r²SCAN": 1.8, "HSE06": 1.55, "dielectric-dependent r²SCAN hybrid": 1.71}, {"member": "perfect 60° dislocation (P core)", "note": "Its charge is 0 at the core and +2 in the perfect crystal.", "r²SCAN": 2.57, "HSE06": 2.37, "dielectric-dependent r²SCAN hybrid": 2.59}, {"member": "Lomer edge dislocation (Ga core)", "note": "Its charge is 0 at the core and +2 in the perfect crystal. Its record lists other doubts.", "r²SCAN": 1.98, "HSE06": 1.83, "dielectric-dependent r²SCAN hybrid": 1.91}, {"member": "Lomer edge dislocation (P core)", "note": "Its charge is 0 at the core and +2 in the perfect crystal. Its record lists other doubts."}, {"member": "perfect screw dislocation (glide set)", "note": "Its charge is 0 at the core and +2 in the perfect crystal.", "r²SCAN": 2.56, "HSE06": 2.35, "dielectric-dependent r²SCAN hybrid": 2.59}]}]}